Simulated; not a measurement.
{"formula": "Ac3CuMn2O9", "space_group": "P-3m1", "property": "magnetic ground state among collinear orders", "method": {"name": "r²SCAN+U (U = 1.7 eV on Mn)", "program": "dft", "known_error": "On oxides and halides with a U in our tests, it told rightly whether a magnet has a net moment or is an antiferromagnet in 158 of 184, missed measured ordered moments by 0.3 μB on average, and gave an order to 10 of 11 that really have none."}, "notes": ["The moments are spins alone, and a site's is that within a sphere whose radius is about 0.4 of its atom's shortest bond.", "A label such as O2 counts that element's sites, in the structure's order.", "The values with spin–orbit coupling rest on a further run, with no atom moved and the spins started along c. All the others leave it out.", "The polarisation is averaged over about 0.1 eV."], "caution": "Some of these results are doubtful; see the notes after them.", "structure": {"cell": {"a": 5.572, "c": 6.832}, "sites": [["Cu", "1a", 0, 0, 0], ["Mn", "2d", "1/3", "2/3", 0.3327], ["Ac", "1b", 0, 0, 0.5], ["Ac", "2d", "1/3", "2/3", 0.8388], ["O", "3f", 0.5, 0, 0.5], ["O", "6i", 0.1713, 0.8287, 0.1729]], "relaxed_in": "r²SCAN+U (U = 1.7 eV on Mn)", "starting_structure": "a calculated one from the Alexandria database"}, "values": {"magnetic_order": "ferrimagnetic", "kind_of_order_is_decided_in_this_method": true, "net_moment_μB_per_formula_unit": 6.0, "magnetisation_T": 0.38, "site_moments_μB": {"Cu": -0.62, "Mn": 3.02, "O2": -0.06}, "spin_polarisation_at_fermi_level_percent": 100, "whole_band_gap_of_the_insulating_spin_eV": 3.07, "with_spin_orbit": {"sizes_of_spin_moments_μB": {"Cu": 0.62, "Mn": 3.02}, "net_spin_moment_μB_per_formula_unit": 6.0}, "without_it_on_the_same_k_points": {"sizes_of_spin_moments_μB": {"Cu": 0.62, "Mn": 3.02}, "net_spin_moment_μB_per_formula_unit": 6.0}, "list_of_orders": [{"order": "parallel spins on Mn with Cu opposed", "energy_meV_per_magnetic_atom": 0}, {"order": "spins opposed in none of the Mn–Mn pairs at 3.95 Å and 1/3 at 5.57 Å (0.2 μB on Cu)", "energy_meV_per_magnetic_atom": 16.1}, {"order": "spins opposed in 1/6 of the Mn–Mn pairs at 3.95 Å and 1/3 at 5.57 Å (0.5 μB on Cu)", "energy_meV_per_magnetic_atom": 19.7}, {"order": "spins opposed in 1/3 of the Mn–Mn pairs at 3.95 Å and 2/3 at 5.57 Å (0.4 μB on Cu)", "energy_meV_per_magnetic_atom": 24}, {"order": "spins opposed in all of the Mn–Mn pairs at 3.95 Å and 1/3 at 5.57 Å (no moment on Cu)", "energy_meV_per_magnetic_atom": 52}]}, "ground_state": {"method": "r²SCAN+U", "program": "dft", "energy_above_hull_meV_per_atom": 0}, "notes_on_the_results": {"notes": ["By their coarse meshes of k-points, the list's energies can be several meV off.", "Spins are opposed in all of the Cu–Mn pairs at 3.94 Å and in none of the Mn–Mn pairs at 3.95 Å. The pairs that O bridges at over 140° are Cu–O–Mn at 3.94 Å (179°), all opposed; and Mn–O–Mn at 3.95 Å (180°), all parallel.", "This is the lowest state found from ten collinear starts. The list's distances and energies, per Cu or Mn atom, are from rougher runs with fewer k-points, on the structure relaxed from parallel spins. With the two compared states relaxed and with the full k-points, the best other state whose large spins aren't parallel lies 15.5 meV per Cu or Mn atom higher. The list leaves out further states, from +44 up.", "The electrons with a U may settle in several states, and this is the lowest that a search found in this cell.", "It is a half-metal, with its gap in the minority spin.", "The crystal comes out as a metal with its U, which suits insulators: a U favours moments, and an order of charges or orbitals that would open a gap can be missed."]}}